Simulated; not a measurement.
{"material": "amorphous SiO₂/largely crystalline HfO₂ with an oxide layer of Ag, at 10.9×10¹⁴ cations/cm²", "family": "thinner and thicker dipole layers between amorphous silica and largely crystalline hafnia", "design": {"dopant": "Ag", "codopant": null, "share": 50, "cations": 12}, "added_cations_1e14_per_cm2": {"Ag": 10.88}, "method": "Learned potentials made this structure. NEP89 quenched the two films, and PET-MAD relaxed them, and then, with every mass set to 25 u, melted the middle of the stack at 5000 K, held it at 3200 K for 4.5 ps, cooled it to 1400 K in 9 ps and then to 100 K, and relaxed it. r²SCAN at 500 eV (PAW, Γ point, dipole correction) then relaxed it for up to 12 steps, towards 0.12 eV/Å. Atoms tagged 0 stayed where the potentials put them, and those tagged 2 moved as one body. The undoped stacks' and crystalline oxides' values were calculated beforehand in the DFT code, with the same PAW files. A threshold shift is the vacuum step of a blank, which is the same stack with a layer of HfO₂, less this stack's. The blank's layer has as many cations as this one. What HSE06 adds to the blank is taken from a blank with eight. No cell was tested for whether bonds still join the silica to the hafnia.", "check_against_measurements": "At this dose the method failed its check. With La, Al and Y, mean shifts from the blank were 0.37 V off, where predicting no shift gives 0.29, though the three came out in the measured order. From the stack with no layer, which wasn't the check's zero, they were 0.20 V off. The measured values were interpolated or scaled from other doses, and the other elements and quantities are unchecked at this one. No measured shift was compared for Ag.", "limits": "There is no silicon channel, gate metal or fixed charge, and the layer was put at the interface by hand. The potentials have no explicit long-range electrostatics. PET-MAD's energies favour large dipoles more than r²SCAN's do, so it probably exaggerates differences between layers. The slab's free faces can set its gap. The melt's height is fixed by an assumed volume for each oxide, which the added thickness mostly repeats.", "note": "This is one small glass. Its step scatters from glass to glass by 0.6 to 1.2 V, depending on the layer, so only the mean of many is a prediction. A state's shares are as the DFT code divides it among the atoms, and another division would give other shares.", "zero_of_the_shifts": "The blank only adds HfO₂ to HfO₂, which should shift nothing, yet its vacuum step lies 0.41 ± 0.05 V from that of the stack with no layer, for an unknown cause. So the zero of these shifts is unsure by about that much, and those from the blank were mostly more negative than the measured ones.", "threshold_shift_of_all_cells_V": {"mean": -1.134, "standard_error": 0.082, "cells": 111, "mean_from_the_stack_with_no_layer": -0.73}, "r2SCAN": {"vacuum_step_hafnia_less_silica_eV": -1.031, "slab_gap_eV": 1.985, "highest_filled_state_shares": {"O": 0.44, "Si": 0.0, "Hf": 0.03, "Ag": 0.53}, "lowest_empty_state_shares": {"O": 0.39, "Si": 0.02, "Hf": 0.05, "Ag": 0.54}, "threshold_shift_V": -0.797, "largest_force_left_eV_per_angstrom": 0.059, "dopants": {"Ag": {"effective_coordination_number": 2.88, "oxygen_bond_angstrom": 2.282, "share_of_its_oxygens_on_Si": 0.56, "share_of_its_oxygens_on_Hf": 0.63}}, "Si_O_Si_bridges": 41, "oxygens_on_one_Si": 14, "O_O_bonds": 0}, "structure_from_the_learned_potentials": {"cell_angstrom": [10.5, 10.5, 30.0], "elements": "O Si O O O O Si O O O Si O O O Si O O Si O Si O Si O O O Si O Si Si O Si Si O O O O Si O O O O O Si O O O O O Si Si Si Si O O O O O O O O Si O O Si Si Si O O Si O Si O O Hf O Hf Hf Hf Hf O Hf O Hf Hf O O Hf O Hf O Hf O Hf O O Hf O O O Hf O Hf O O O O O O O O O O Hf O O O O O O O O O O O Hf Hf Hf O Hf O O Hf O O O O Hf O Hf O Hf O O O Ag Ag O Ag Ag O Ag Ag O Ag O Ag O Ag Ag Ag Ag O", "tags": "010100001001101001000101011101000010001111011110110101011011111010010011112211221221121212112222111112212221122121222111122212211112121112222121111111111111111111", "positions_angstrom": [[2.121, 7.28, 5.483], [6.139, 8.583, 12.725], [10.264, 1.556, 8.218], [8.594, 2.685, 12.408], [2.691, 8.242, 7.972], [8.355, 8.876, 7.038], [4.831, 10.38, 6.367], [0.05, 10.174, 6.257], [4.808, 8.207, 13.572], [6.27, 8.581, 8.605], [0.687, 0.964, 6.994], [2.909, 9.245, 12.029], [1.612, 2.651, 10.032], [10.127, 7.461, 5.854], [3.265, 8.044, 13.081], [0.096, 8.623, 8.27], [5.405, 4.219, 6.633], [6.981, 8.421, 10.054], [1.073, 3.748, 7.823], [0.381, 2.865, 8.977], [3.674, 9.359, 5.788], [9.459, 3.752, 11.559], [3.021, 3.514, 5.96], [0.184, 9.184, 13.232], [0.8, 4.905, 5.499], [6.036, 4.051, 13.378], [6.334, 4.828, 11.94], [8.338, 4.613, 17.621], [0.868, 6.426, 6.067], [2.983, 3.869, 11.982], [1.425, 3.586, 6.248], [3.498, 0.993, 8.589], [4.831, 1.484, 5.893], [4.603, 10.494, 7.959], [7.388, 6.83, 10.31], [6.742, 6.724, 6.876], [9.913, 8.779, 6.808], [4.023, 2.496, 8.191], [3.392, 0.62, 10.143], [2.063, 4.928, 14.336], [2.329, 8.174, 14.39], [8.888, 5.273, 11.81], [6.857, 8.356, 7.119], [8.224, 9.358, 10.401], [3.178, 6.504, 12.511], [9.675, 3.462, 9.938], [5.762, 8.691, 11.151], [1.055, 6.288, 7.685], [3.156, 5.005, 13.196], [7.455, 6.042, 11.71], [1.317, 7.613, 8.575], [0.697, 8.414, 14.528], [0.813, 2.128, 5.844], [0.465, 9.116, 15.996], [2.126, 0.716, 7.737], [4.504, 0.805, 12.468], [4.585, 4.583, 13.838], [6.137, 9.443, 6.123], [4.897, 0.531, 15.14], [1.504, 7.341, 10.121], [3.178, 0.318, 11.717], [0.464, 3.644, 12.189], [7.187, 4.539, 14.38], [5.452, 5.758, 7.246], [5.532, 0.824, 13.722], [3.242, 7.932, 6.455], [4.287, 6.706, 6.639], [6.601, 10.062, 13.289], [4.372, 2.923, 6.648], [5.309, 5.519, 8.853], [1.74, 2.844, 11.641], [7.181, 7.28, 12.832], [4.915, 4.665, 20.654], [9.7, 7.85, 17.105], [2.629, 3.383, 22.496], [4.38, 4.798, 22.982], [2.826, 8.514, 20.292], [9.442, 3.166, 20.453], [4.379, 10.045, 22.995], [6.134, 5.91, 22.702], [6.248, 9.02, 20.34], [9.628, 3.38, 22.5], [0.879, 4.795, 22.982], [4.284, 0.67, 19.111], [2.346, 4.154, 18.807], [2.629, 0.658, 22.699], [9.519, 8.667, 20.292], [4.378, 8.671, 24.467], [0.453, 5.225, 15.473], [7.875, 3.422, 24.454], [5.996, 2.936, 20.403], [6.161, 2.387, 13.568], [9.63, 2.129, 24.084], [2.629, 8.632, 22.512], [4.376, 3.426, 24.453], [0.88, 10.043, 22.995], [7.96, 8.25, 16.48], [3.139, 9.44, 18.567], [2.514, 1.524, 18.759], [0.945, 5.578, 19.061], [8.052, 1.008, 15.296], [7.881, 4.795, 22.985], [0.879, 6.23, 24.513], [8.004, 9.925, 20.911], [4.38, 0.986, 24.512], [6.126, 3.385, 22.498], [6.127, 8.633, 22.512], [0.491, 1.949, 20.403], [7.665, 7.511, 20.252], [0.88, 0.985, 24.514], [0.882, 3.424, 24.453], [1.129, 6.05, 17.086], [2.63, 7.376, 24.091], [4.969, 7.45, 20.055], [7.885, 6.229, 24.515], [9.629, 0.652, 22.704], [6.132, 0.658, 22.701], [5.99, 10.051, 18.701], [9.549, 4.251, 18.709], [9.504, 9.522, 18.429], [0.933, 9.359, 20.752], [9.631, 5.908, 22.698], [9.628, 8.629, 22.51], [4.379, 6.231, 24.511], [6.374, 5.978, 20.061], [7.878, 10.043, 22.997], [6.13, 2.133, 24.082], [6.982, 5.217, 18.32], [2.268, 2.868, 20.315], [0.752, 4.498, 20.853], [7.828, 2.084, 20.16], [2.63, 2.134, 24.081], [4.39, 9.919, 20.865], [2.628, 5.91, 22.697], [2.174, 6.782, 19.907], [4.201, 2.005, 20.717], [8.335, 2.865, 14.843], [7.88, 0.984, 24.517], [9.631, 7.376, 24.091], [0.88, 8.671, 24.467], [6.131, 7.378, 24.093], [9.075, 5.692, 16.632], [7.875, 8.67, 24.469], [10.402, 6.995, 14.742], [9.094, 10.331, 13.919], [6.462, 9.84, 16.38], [9.998, 7.105, 19.044], [10.285, 8.46, 11.085], [7.203, 6.659, 15.246], [7.947, 3.284, 16.792], [8.414, 0.771, 11.321], [3.53, 9.842, 16.435], [7.721, 4.604, 20.898], [4.223, 3.776, 17.795], [5.55, 2.215, 18.55], [0.744, 0.298, 18.594], [10.206, 3.367, 15.184], [10.374, 0.958, 16.123], [8.053, 0.98, 18.074], [3.734, 6.748, 9.896], [4.398, 4.044, 10.121], [1.996, 1.347, 12.219]]}, "structure_after_r2SCAN": {"cell_angstrom": [10.5, 10.5, 30.0], "elements": "O Si O O O O Si O O O Si O O O Si O O Si O Si O Si O O O Si O Si Si O Si Si O O O O Si O O O O O Si O O O O O Si Si Si Si O O O O O O O O Si O O Si Si Si O O Si O Si O O Hf O Hf Hf Hf Hf O Hf O Hf Hf O O Hf O Hf O Hf O Hf O O Hf O O O Hf O Hf O O O O O O O O O O Hf O O O O O O O O O O O Hf Hf Hf O Hf O O Hf O O O O Hf O Hf O Hf O O O Ag Ag O Ag Ag O Ag Ag O Ag O Ag O Ag Ag Ag Ag O", "tags": "010100001001101001000101011101000010001111011110110101011011111010010011112211221221121212112222111112212221122121222111122212211112121112222121111111111111111111", "positions_angstrom": [[2.121, 7.28, 5.483], [6.275, 8.594, 12.701], [10.264, 1.556, 8.218], [8.716, 2.747, 12.417], [2.691, 8.242, 7.972], [8.355, 8.876, 7.038], [4.831, 10.38, 6.367], [0.05, 10.174, 6.257], [4.965, 8.234, 13.581], [6.27, 8.581, 8.605], [0.687, 0.964, 6.994], [3.03, 9.277, 12.036], [1.62, 2.596, 10.006], [10.127, 7.461, 5.854], [3.442, 8.063, 13.044], [0.096, 8.623, 8.27], [5.405, 4.219, 6.633], [7.026, 8.425, 10.034], [1.073, 3.748, 7.823], [0.381, 2.865, 8.977], [3.674, 9.359, 5.788], [9.574, 3.805, 11.552], [3.021, 3.514, 5.96], [0.29, 9.074, 13.237], [0.8, 4.905, 5.499], [6.17, 4.068, 13.36], [6.507, 4.869, 11.946], [8.781, 4.442, 17.617], [0.868, 6.426, 6.067], [3.115, 3.889, 11.844], [1.425, 3.586, 6.248], [3.498, 0.993, 8.589], [4.831, 1.484, 5.893], [4.603, 10.494, 7.959], [7.491, 6.845, 10.279], [6.742, 6.724, 6.876], [9.913, 8.779, 6.808], [4.023, 2.496, 8.191], [3.427, 0.628, 10.136], [2.127, 4.985, 14.065], [2.517, 8.149, 14.36], [9.042, 5.338, 11.818], [6.857, 8.356, 7.119], [8.248, 9.398, 10.362], [3.397, 6.553, 12.39], [9.702, 3.502, 9.93], [5.827, 8.646, 11.146], [1.055, 6.288, 7.685], [3.312, 5.042, 13.037], [7.602, 6.094, 11.7], [1.317, 7.613, 8.575], [0.913, 8.426, 14.551], [0.813, 2.128, 5.844], [0.67, 9.247, 15.95], [2.126, 0.716, 7.737], [4.659, 0.82, 12.385], [4.7, 4.606, 13.758], [6.137, 9.443, 6.123], [5.037, 0.58, 15.046], [1.506, 7.318, 10.119], [3.293, 0.347, 11.719], [0.586, 3.678, 12.138], [7.29, 4.49, 14.439], [5.452, 5.758, 7.246], [5.697, 0.852, 13.64], [3.242, 7.932, 6.455], [4.287, 6.706, 6.639], [6.74, 10.084, 13.192], [4.372, 2.923, 6.648], [5.309, 5.519, 8.853], [1.849, 2.861, 11.592], [7.346, 7.322, 12.819], [5.454, 4.486, 20.65], [9.94, 7.826, 17.017], [3.221, 3.175, 22.411], [4.971, 4.589, 22.897], [3.401, 8.329, 20.198], [10.008, 2.977, 20.374], [4.971, 9.836, 22.91], [6.726, 5.701, 22.616], [6.833, 8.858, 20.247], [10.22, 3.172, 22.415], [1.471, 4.587, 22.897], [4.85, 0.512, 19.032], [3.004, 4.011, 18.846], [3.221, 0.449, 22.614], [10.107, 8.485, 20.188], [4.97, 8.463, 24.382], [0.687, 5.064, 15.414], [8.467, 3.214, 24.369], [6.568, 2.779, 20.296], [6.262, 2.421, 13.431], [10.222, 1.921, 23.998], [3.22, 8.423, 22.427], [4.968, 3.217, 24.367], [1.472, 9.835, 22.91], [8.149, 8.152, 16.527], [3.684, 9.278, 18.491], [3.092, 1.372, 18.674], [1.497, 5.366, 18.944], [8.015, 0.998, 15.058], [8.473, 4.587, 22.9], [1.471, 6.021, 24.427], [8.586, 9.724, 20.835], [4.972, 0.778, 24.427], [6.718, 3.177, 22.413], [6.719, 8.424, 22.427], [1.055, 1.773, 20.3], [8.244, 7.325, 20.136], [1.472, 0.777, 24.428], [1.474, 3.216, 24.367], [1.725, 5.375, 16.942], [3.222, 7.168, 24.006], [5.52, 7.285, 20.013], [8.477, 6.021, 24.43], [10.221, 0.444, 22.619], [6.723, 0.45, 22.616], [6.557, 9.892, 18.62], [10.04, 4.074, 18.628], [9.938, 9.421, 18.388], [1.508, 9.177, 20.657], [10.222, 5.699, 22.612], [10.219, 8.421, 22.425], [4.971, 6.022, 24.426], [6.904, 5.822, 20.096], [8.47, 9.835, 22.912], [6.722, 1.925, 23.997], [7.422, 4.982, 18.356], [2.851, 2.683, 20.256], [1.298, 4.328, 20.754], [8.389, 1.905, 20.091], [3.222, 1.926, 23.996], [4.974, 9.744, 20.778], [3.22, 5.701, 22.611], [2.708, 6.644, 19.699], [4.801, 1.819, 20.644], [8.511, 2.809, 14.767], [8.472, 0.776, 24.432], [10.223, 7.167, 24.006], [1.472, 8.462, 24.382], [6.723, 7.17, 24.008], [9.432, 5.568, 16.623], [8.467, 8.461, 24.383], [10.688, 7.027, 15.017], [9.278, 10.296, 13.96], [6.717, 9.868, 16.289], [10.585, 6.98, 18.832], [10.278, 8.466, 11.08], [7.336, 6.527, 15.385], [8.347, 3.141, 16.761], [8.479, 0.79, 11.36], [3.876, 9.858, 16.408], [8.305, 4.424, 20.833], [4.825, 3.726, 17.664], [6.089, 2.066, 18.459], [1.262, 0.199, 18.423], [10.452, 3.192, 15.049], [10.922, 1.084, 15.928], [8.599, 0.855, 17.936], [3.648, 6.569, 9.843], [4.683, 3.91, 10.128], [2.13, 1.394, 12.24]]}, "run_times": ["melt and quench of 2 cells with the learned potential PET-MAD, 64 runs (162 atoms): 2,714 to 6,648 s each on 4 vCPUs (AMD EPYC, Intel Xeon).", "r²SCAN relaxation, 126 runs (162 atoms): 126 to 1,139 s each on 16 vCPUs (AMD EPYC, Intel Xeon).", "HSE06 single point, 3 runs (162 atoms): 479 to 527 s each on 16 vCPUs (AMD EPYC)."]}